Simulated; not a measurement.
{"formula": "SrCo2Ga9", "space_group": "P6/mmm", "property": "orbital make-up of the electronic states", "method": {"name": "r²SCAN, with Löwdin's projections of the states", "program": "our DFT code", "known_error": "In our tests on 61 crystals, our DFT code and VASP agreed within 0.05 eV on a centre and 1 point on a share nine times in ten, but another choice of orbitals often changes a share by 10 to 60% of itself, and typically moves a centre by 0.1 eV, or by 0.3 for an early metal's d and 0.7 for a metal's p."}, "notes": ["Our DFT code projects the states on free atoms' orbitals, made orthogonal by Löwdin's method, and our own script averages over energy, so counts and shares are approximate.", "A shell's centre is the mean energy of the middle 80% of its filled states, over all its element's atoms, and its marks are the means around their 10% and 90% points. Its count includes its share of the bonds, so a formally empty shell has one too.", "Energies are from the Fermi level, and states are counted down to −12 eV, or −17 for Ga 4s and Ga 4p. A shell may have gaps between its marks, so its centre is a mean and needn't be a level. Weight in a distant band can pull a mark far out, and the centre too.", "Densities of states are of both spins, and are converged to about 5%, except beside narrow peaks and in dips. Those at the Fermi level are averaged over about 0.1 eV, so beside a steep edge they take in its tail.", "The rest of the states lies in shells that aren't named, such as most elements' outer s, or in no orbital, as between the atoms. Most metals' empty p shells aren't projected on, so their neighbours' counts and shares take in part of that weight.", "The empty d shell of Sr is projected on for the shares, and not for the counts.", "The d shell of Sr is wide enough to take in part of the neighbours' states, so its weight at the Fermi level can be too high.", "The remaining notes are on the crystal's structure and ground state.", "r²SCAN puts the magnetic metals Cr, Fe and Co too low in energy beside many of their compounds, so one that has been made can seem unstable, most of all where that element is among its competing phases."], "values": {"filled_shells": {"Co 3d": {"electrons_per_atom": 8.0, "centre_eV": -2.13, "lower_mark_eV": -3.8, "upper_mark_eV": -1.0}, "Ga 4s": {"electrons_per_atom": 1.1, "centre_eV": -6.54, "lower_mark_eV": -10.5, "upper_mark_eV": -2.7}, "Ga 4p": {"electrons_per_atom": 2.2, "centre_eV": -4.0, "lower_mark_eV": -9.1, "upper_mark_eV": -1.0}}, "states_at_the_fermi_level_per_eV_per_atom": 0.13, "mean_states_per_eV_per_atom_in_ranges_from_the_fermi_level": {"−1.5 to 0 eV": 0.49, "−0.3 to 0 eV": 0.17, "0 to 0.3 eV": 0.12, "0 to 1.5 eV": 0.34}, "shares_at_the_fermi_level_percent": {"Ga 4p": 53, "Co 3d": 27, "Ga 4s": 9, "Sr 4d": 8, "the rest": 3}, "states_at_the_fermi_level_per_eV_per_atom_of_its_element": {"Sr 4d": 0.13, "Co 3d": 0.21, "Ga 4s": 0.016, "Ga 4p": 0.093}}, "structure": {"cell": {"a": 7.817, "c": 3.873}, "sites": [["Sr", "1a", 0, 0, 0], ["Co", "2c", "1/3", "2/3", 0], ["Ga", "3f", 0.5, 0, 0], ["Ga", "6m", 0.2098, 0.4196, 0.5]], "relaxed_in": "r²SCAN", "starting_structure": "a calculated one, made by putting other elements into a structure from the Materials Project or the Crystallography Open Database and relaxing it with the learned potential PET-OMat"}, "ground_state": {"method": "r²SCAN", "program": "our DFT code", "energy_above_hull_meV_per_atom": 4, "magnetic_order": "none"}, "notes_on_the_results": {"notes": ["Within 1.5 eV of the Fermi level the density of states, per eV and atom and averaged over about 0.1 eV, is highest (0.88) at −1.15 eV. Within 1.5 eV of the Fermi level it is lowest (0.12) at +0.15 eV."]}, "run_times": {"this_property": ["Our DFT code, r²SCAN single point with density of states, 2 runs (12 atoms, 324 k-points, 1,700-point k-mesh for the density of states): 20 to 25 s each on 16 vCPUs (AMD EPYC).", "Of these, the runs added for the analysis of the shells (methods run: r²SCAN) used 6.7 vCPU-minutes.", "Of these, the runs added for the analysis of the Fermi level (methods run: r²SCAN) used 5.3 vCPU-minutes.", "A calculation may also rest on runs that weren't added for it."]}}